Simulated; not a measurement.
{"formula": "Y6TeO12", "space_group": "R-3", "property": "shifts of the vibrations at Γ with pressure", "method": {"name": "harmonic modes at Γ, from force constants by perturbation theory in r²SCAN, in cells with 2% less and more volume, with the shape and atoms relaxed", "program": "The DFT code, with our own scripts for the modes and their slopes", "known_error": "In our tests on 14 insulators without moments, half of 62 measured slopes, all under 10 cm⁻¹ per GPa, were met within 0.4, and nine in ten within 1.1."}, "notes": ["A Grüneisen parameter is −d ln ν/d ln V, and a slope is that times the frequency over the bulk modulus, both at zero pressure and 0 K.", "In our tests, two codes' Grüneisen parameters differed by up to 0.15 for lines above 170 cm⁻¹, and mostly by up to 0.4 for those from 90 to 150, and none under 90 was compared. For a line near 90 cm⁻¹ that pressure softens fast, they were −5.9 and −4.4.", "Polar modes are taken at their transverse frequencies.", "The values leave out spin–orbit coupling.", "The remaining notes are on the crystal's structure and ground state.", "The gap in r²SCAN is typically 20 to 30% too narrow, by our tests."], "values": {"highest_mode_slope_cm-1_per_GPa": 5.4, "highest_mode_gruneisen_parameter": 1.18, "least_gruneisen_parameter_of_modes_from_50_cm-1": 0.84, "modes": [{"frequency_cm-1": 119, "symmetry": "Eg", "allowed_in": "Raman", "gruneisen_parameter": 1.8, "slope_cm-1_per_GPa": 1.4, "kinetic_energy_and_motion": "Y 90%"}, {"frequency_cm-1": 133, "symmetry": "Au", "allowed_in": "infrared", "gruneisen_parameter": 2.1, "slope_cm-1_per_GPa": 1.9, "kinetic_energy_and_motion": "Y 90%"}, {"frequency_cm-1": 149, "symmetry": "Ag", "allowed_in": "Raman", "gruneisen_parameter": 2.3, "slope_cm-1_per_GPa": 2.2, "kinetic_energy_and_motion": "Y 87%"}, {"frequency_cm-1": 149, "symmetry": "Eu", "allowed_in": "infrared", "gruneisen_parameter": 2.0, "slope_cm-1_per_GPa": 1.9, "kinetic_energy_and_motion": "Y 59%, Te 25%, O 16%"}, {"frequency_cm-1": 169, "symmetry": "Eg", "allowed_in": "Raman", "gruneisen_parameter": 2.0, "slope_cm-1_per_GPa": 2.2, "kinetic_energy_and_motion": "Y 92%"}, {"frequency_cm-1": 172, "symmetry": "Ag", "allowed_in": "Raman", "gruneisen_parameter": 1.37, "slope_cm-1_per_GPa": 1.5, "kinetic_energy_and_motion": "Y 91%"}, {"frequency_cm-1": 178, "symmetry": "Eu", "allowed_in": "infrared", "gruneisen_parameter": 1.88, "slope_cm-1_per_GPa": 2.2, "kinetic_energy_and_motion": "Y 59%, O 28%"}, {"frequency_cm-1": 186, "symmetry": "Au", "allowed_in": "infrared", "gruneisen_parameter": 2.26, "slope_cm-1_per_GPa": 2.7, "kinetic_energy_and_motion": "Te 50%, Y 34%, O 16%; shifts TeO₆ groups"}, {"frequency_cm-1": 200, "symmetry": "Ag", "allowed_in": "Raman", "gruneisen_parameter": 1.86, "slope_cm-1_per_GPa": 2.4, "kinetic_energy_and_motion": "Y 50%, O 50%"}, {"frequency_cm-1": 214, "symmetry": "Eg", "allowed_in": "Raman", "gruneisen_parameter": 2.05, "slope_cm-1_per_GPa": 2.9, "kinetic_energy_and_motion": "O 83%, Y 17%; turns TeO₆ groups"}, {"frequency_cm-1": 232, "symmetry": "Eu", "allowed_in": "infrared", "gruneisen_parameter": 1.24, "slope_cm-1_per_GPa": 1.9, "kinetic_energy_and_motion": "Y 90%"}, {"frequency_cm-1": 254, "symmetry": "Au", "allowed_in": "infrared", "gruneisen_parameter": 1.05, "slope_cm-1_per_GPa": 1.7, "kinetic_energy_and_motion": "Y 92%"}, {"frequency_cm-1": 256, "symmetry": "Ag", "allowed_in": "Raman", "gruneisen_parameter": 1.3, "slope_cm-1_per_GPa": 2.1, "kinetic_energy_and_motion": "Y 65%, O 35%"}, {"frequency_cm-1": 281, "symmetry": "Eu", "allowed_in": "infrared", "gruneisen_parameter": 1.44, "slope_cm-1_per_GPa": 2.6, "kinetic_energy_and_motion": "O 89%; bends TeO₆ groups"}, {"frequency_cm-1": 287, "symmetry": "Eg", "allowed_in": "Raman", "gruneisen_parameter": 1.26, "slope_cm-1_per_GPa": 2.4, "kinetic_energy_and_motion": "Y 78%, O 22%"}, {"frequency_cm-1": 301, "symmetry": "Au", "allowed_in": "infrared", "gruneisen_parameter": 1.18, "slope_cm-1_per_GPa": 2.3, "kinetic_energy_and_motion": "O 92%; bends TeO₆ groups"}, {"frequency_cm-1": 347, "symmetry": "Eg", "allowed_in": "Raman", "gruneisen_parameter": 1.39, "slope_cm-1_per_GPa": 3.1, "kinetic_energy_and_motion": "O 93%; stretches Y–O"}, {"frequency_cm-1": 348, "symmetry": "Ag", "allowed_in": "Raman", "gruneisen_parameter": 1.24, "slope_cm-1_per_GPa": 2.8, "kinetic_energy_and_motion": "O 99%; stretches Y–O"}, {"frequency_cm-1": 352, "symmetry": "Au", "allowed_in": "infrared", "gruneisen_parameter": 1.29, "slope_cm-1_per_GPa": 2.9, "kinetic_energy_and_motion": "O 85%; stretches Y–O"}, {"frequency_cm-1": 353, "symmetry": "Eu", "allowed_in": "infrared", "gruneisen_parameter": 1.46, "slope_cm-1_per_GPa": 3.3, "kinetic_energy_and_motion": "O 92%; stretches Y–O"}, {"frequency_cm-1": 387, "symmetry": "Eg", "allowed_in": "Raman", "gruneisen_parameter": 1.59, "slope_cm-1_per_GPa": 4.0, "kinetic_energy_and_motion": "O 90%; stretches Y–O"}, {"frequency_cm-1": 391, "symmetry": "Eu", "allowed_in": "infrared", "gruneisen_parameter": 1.2, "slope_cm-1_per_GPa": 3.0, "kinetic_energy_and_motion": "O 71%, Te 19%"}, {"frequency_cm-1": 412, "symmetry": "Au", "allowed_in": "infrared", "gruneisen_parameter": 1.03, "slope_cm-1_per_GPa": 2.7, "kinetic_energy_and_motion": "O 89%; stretches Y–O"}, {"frequency_cm-1": 417, "symmetry": "Ag", "allowed_in": "Raman", "gruneisen_parameter": 0.86, "slope_cm-1_per_GPa": 2.3, "kinetic_energy_and_motion": "O 99%; bends TeO₆ groups"}, {"frequency_cm-1": 431, "symmetry": "Eg", "allowed_in": "Raman", "gruneisen_parameter": 0.84, "slope_cm-1_per_GPa": 2.4, "kinetic_energy_and_motion": "O 97%; bends TeO₆ groups"}, {"frequency_cm-1": 435, "symmetry": "Eu", "allowed_in": "infrared", "gruneisen_parameter": 1.14, "slope_cm-1_per_GPa": 3.2, "kinetic_energy_and_motion": "O 83%; stretches Y–O"}, {"frequency_cm-1": 437, "symmetry": "Au", "allowed_in": "infrared", "gruneisen_parameter": 1.39, "slope_cm-1_per_GPa": 3.9, "kinetic_energy_and_motion": "O 93%; stretches Y–O"}, {"frequency_cm-1": 459, "symmetry": "Ag", "allowed_in": "Raman", "gruneisen_parameter": 1.56, "slope_cm-1_per_GPa": 4.6, "kinetic_energy_and_motion": "O 97%; stretches Y–O"}, {"frequency_cm-1": 520, "symmetry": "Au", "allowed_in": "infrared", "gruneisen_parameter": 1.34, "slope_cm-1_per_GPa": 4.5, "kinetic_energy_and_motion": "O 99%; stretches Y–O"}, {"frequency_cm-1": 532, "symmetry": "Ag", "allowed_in": "Raman", "gruneisen_parameter": 1.33, "slope_cm-1_per_GPa": 4.6, "kinetic_energy_and_motion": "O 98%; stretches Y–O"}, {"frequency_cm-1": 564, "symmetry": "Eu", "allowed_in": "infrared", "gruneisen_parameter": 1.2, "slope_cm-1_per_GPa": 4.4, "kinetic_energy_and_motion": "O 96%; stretches Y–O"}, {"frequency_cm-1": 579, "symmetry": "Eg", "allowed_in": "Raman", "gruneisen_parameter": 1.43, "slope_cm-1_per_GPa": 5.4, "kinetic_energy_and_motion": "O 100%; stretches Y–O"}, {"frequency_cm-1": 600, "symmetry": "Au", "allowed_in": "infrared", "gruneisen_parameter": 1.22, "slope_cm-1_per_GPa": 4.7, "kinetic_energy_and_motion": "O 91%; stretches Te–O antisymmetrically"}, {"frequency_cm-1": 625, "symmetry": "Eu", "allowed_in": "infrared", "gruneisen_parameter": 1.34, "slope_cm-1_per_GPa": 5.4, "kinetic_energy_and_motion": "O 95%; stretches Te–O antisymmetrically"}, {"frequency_cm-1": 647, "symmetry": "Eg", "allowed_in": "Raman", "gruneisen_parameter": 1.16, "slope_cm-1_per_GPa": 4.9, "kinetic_energy_and_motion": "O 98%; stretches Y–O"}, {"frequency_cm-1": 702, "symmetry": "Ag", "allowed_in": "Raman", "gruneisen_parameter": 1.18, "slope_cm-1_per_GPa": 5.4, "kinetic_energy_and_motion": "O 100%; stretches Te–O symmetrically"}], "bulk_modulus_GPa": 154, "percent_change_of_axes_for_1_percent_of_volume": {"a": 0.33, "c": 0.34}}, "structure": {"cell": {"a": 9.784, "c": 9.333}, "sites": [["Y", "18f", 0.0415, 0.2532, 0.6441], ["Te", "3a", 0, 0, 0], ["O", "18f", 0.0318, 0.2241, 0.4011], ["O", "18f", 0.0408, 0.185, 0.8888]], "relaxed_in": "r²SCAN", "starting_structure": "a calculated one from the Materials Project"}, "ground_state": {"method": "r²SCAN", "program": "dft", "energy_above_hull_meV_per_atom": 0, "magnetic_order": "none"}, "notes_on_the_results": {"notes": ["A separate calculation of its harmonic spectrum, by frozen waves, found no imaginary mode at its own wavevectors."]}, "run_times": {"this_property": ["r²SCAN relaxation in a fixed cell, 5 runs (19 atoms, 160 k-points): from 9 s (1 step) to 17 s (5 steps) on 16 vCPUs (AMD EPYC), summing to 67 s.", "r²SCAN DFPT Γ-point phonons with their ground state, 3 runs (19 atoms, 54 k-points): 27 to 29 s each on 16 vCPUs (AMD EPYC), summing to 84 s.", "Together these used 40 vCPU-minutes."]}}